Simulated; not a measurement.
{"material": "amorphous Fe₈₁B₁₀C₉", "nominal_atomic_percent": {"B": 10.0, "C": 9.0, "Fe": 81.0}, "how_its_cells_were_made": "The learned potential PET-OMat-S 1.0 cooled 4 melts of about 100 atoms (starting temperature 2500 to 2600 K) at 67 to 72 K/ps, with its pressure corrected to DFT's, to 45% of their starting temperature, and then to 300 K in a few ps. VASP, in r²SCAN at one k-point, with collinear spin from a ferromagnetic start, then relaxed each glass's atoms and volume at 0 K. So fast a quench leaves more disorder than a real glass has, and the composition may really crystallise or unmix.", "cell": "Number 3 of 4. One cell's values scatter about the glass's.", "atoms_in_the_cell": {"B": 10, "C": 9, "Fe": 81}, "structure": {"method": "A learned potential's quench, relaxed in r²SCAN by VASP.", "cubic_cell_side_angstrom": 10.225, "positions_angstrom": {"B": [[1.39, 7.71, 1.69], [7.23, 5.92, 6.09], [6.85, 8.65, 7.56], [9.74, 3.46, 1.43], [6.33, 0.02, 5.05], [10.16, 9.94, 9.93], [0.91, 6.25, 0.52], [0.16, 4.45, 5.31], [8.69, 8.36, 4.93], [7.1, 0.79, 1.86]], "C": [[8.37, 5.42, 9.75], [4.93, 8.77, 0.65], [3.15, 1.68, 9.2], [8.45, 8.69, 2.09], [9.17, 6.07, 2.97], [2.54, 8.97, 8.28], [5.44, 2.29, 7.46], [3.67, 8.6, 3.74], [9.12, 1.64, 6.5]], "Fe": [[9.12, 0.18, 1.54], [8.11, 4.05, 5.32], [3.53, 9.85, 9.77], [1.87, 3.99, 3.8], [9.84, 8.02, 3.13], [8.33, 2.28, 2.69], [3.99, 7.51, 9.38], [2.42, 1.78, 4.92], [0.33, 8.04, 5.65], [3.72, 5.7, 6.98], [5.86, 6.79, 7.38], [7.45, 2.35, 7.41], [6.93, 9.02, 1.09], [6.65, 8.17, 5.46], [8.46, 7.43, 7.02], [4.91, 5.42, 9.19], [8.94, 6.24, 4.88], [0.15, 5.7, 6.96], [5.9, 5.94, 4.45], [10.13, 2.43, 4.89], [8.48, 9.92, 6.42], [7.7, 1.64, 5.08], [2.03, 7.28, 7.43], [2.13, 9.53, 6.21], [3.39, 8.5, 1.74], [1.65, 8.06, 9.88], [0.97, 6.06, 2.74], [0.26, 8.92, 7.97], [9.34, 1.17, 8.5], [6.12, 3.42, 9.03], [7.47, 7.23, 2.95], [5.02, 0.44, 1.33], [9.59, 8.13, 0.63], [3.89, 3.55, 0.2], [1.56, 0.44, 8.91], [1.82, 8.34, 3.75], [6.09, 3.42, 3.97], [2.68, 1.57, 0.88], [1.57, 4.05, 1.22], [9.79, 3.4, 7.21], [6.09, 0.34, 7.09], [1.27, 9.85, 1.43], [3.93, 4.33, 4.92], [5.89, 9.28, 9.27], [3.99, 7.48, 5.39], [4.38, 8.75, 7.36], [3.86, 3.44, 7.85], [3.47, 6.49, 3.31], [9.78, 4.23, 3.31], [8.21, 3.31, 10.22], [7.32, 1.09, 10.05], [1.87, 3.72, 6.4], [7.86, 9.79, 3.65], [1.8, 6.05, 5.17], [0.97, 1.96, 2.66], [9.84, 6.72, 8.99], [0.13, 1.83, 0.34], [5.89, 4.23, 6.56], [3.83, 2.57, 2.88], [7.52, 4.75, 2.71], [9.3, 5.53, 1.16], [5.47, 6.95, 1.43], [5.49, 8.78, 3.36], [6.09, 2.75, 1.38], [5.06, 1.4, 9.23], [3.02, 0.26, 3.2], [1.65, 2.86, 8.86], [0.84, 1.25, 6.75], [8.33, 9.22, 8.96], [2.16, 5.37, 9.02], [3.39, 1.13, 7.26], [3.01, 6.08, 0.99], [5.85, 1.11, 3.4], [7.24, 7.11, 9.46], [4.78, 4.74, 2.31], [6.66, 5.09, 0.53], [7.85, 5.02, 7.96], [0.25, 0.08, 4.18], [10.16, 4.35, 9.45], [4.98, 2.01, 5.56], [4.3, 9.94, 5.21]]}}, "density": {"method": "The volume that VASP's r²SCAN gave after the learned potential's quench.", "known_error": "Against 31 measured amorphous metals it was 3% high on average, and its root-mean-square error in a change was 9%.", "g_per_cm3": 7.36}}